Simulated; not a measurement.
{"formula": "BiCuPdSe3", "space_group": "P2_12_12_1", "property": "point defect", "of": {"defect": "Ho on Bi's site"}, "method": {"name": "HSE06 supercell at one k-point, with the atoms held where r²SCAN left them after a search in PBEsol, and corrected for its size, with the 4f electrons of Ho held in the core, as many as Ho³⁺ has", "program": "VASP 6.6.1, with our DFT code for the band gap and the permittivities, and pydefect 0.10.1 for the correction", "known_error": "This sort of defect wasn't checked systematically, but donors' levels deeper than 0.1 eV were 0.3 eV from measured ones on average, and anion vacancies' 0.5 eV; any level at which the 4f shell of Ho gains or loses an electron is missing, and so is any charge that needs one."}, "notes": ["Charges from +2 to −2 were calculated, in a supercell of 48 atoms whose images lie 9.5 Å apart. There, at one mean-value k-point, away from Γ, VASP relaxed 15 defect structures with PBEsol, and then, with r²SCAN, the best at each charge that the defect held. A relaxation stops, often at its first step in the second functional, once it is predicted to gain under 4 meV more in the first or 8 meV in the second, and that gain is counted. One that runs out of steps may have up to 50 meV left. The size correction (after Kumagai and Oba) uses a static permittivity of 29 to 35 by axis, from our DFT code's perturbation theory with r²SCAN. That functional gives this crystal a direct gap of only 0.53 eV, so the permittivity is a rough one, from a coarse k-mesh that avoids the points of high symmetry.", "The 4f electrons of Ho are held in the core, so any band edge, level or trapping that they would bring is left out.", "An electron that might trap itself beside it wasn't sought. Only the nearest neighbours are listed, so longer bonds may be left out.", "The remaining notes are on the crystal's structure and ground state.", "r²SCAN puts Cu's and Ag's filled d levels too high, so such a compound's gap is typically 0.6 to 1.1 eV too narrow, and can close."], "caution": "The crystal's structure or ground state is in some doubt; see the notes after the results.", "values": {"host_band_gap_eV": 1.0, "stable_charges": [0], "transition_levels": []}, "structure": {"cell": {"a": 5.125, "b": 8.054, "c": 13.437}, "sites": [["Bi", "4a", 0.0879, 0.1216, 0.1326], ["Cu", "4a", 0.0301, 0.1147, 0.4393], ["Pd", "4a", 0.0068, 0.6342, 0.7503], ["Se", "4a", 0.2284, 0.1331, 0.9124], ["Se", "4a", 0.2331, 0.6331, 0.9142], ["Se", "4a", 0.2463, 0.3822, 0.7026]], "relaxed_in": "r²SCAN", "starting_structure": "a measured one from the Crystallography Open Database"}, "ground_state": {"method": "r²SCAN", "program": "our DFT code", "energy_above_hull_meV_per_atom": 0, "magnetic_order": "none"}, "notes_on_the_results": {"notes": ["VASP then ran HSE06 on one of the defect's structures and on the perfect cell, with the atoms held. Those are the states that were stable in r²SCAN or might become so, and the hybrid hasn't tested any other charge. The valence-band top is the perfect cell's highest level, moved by r²SCAN's step from its k-point to the true top, and the gap of 1.0 eV is HSE06's by our DFT code. These values leave out spin–orbit coupling, which narrows the ground state's gap by 0.09 eV.", "The defect is neutral at every Fermi level, with no level found in the gap. No positive state was found to be stable in the gap. No negative state was found to be stable in the gap.", "Counting from the valence-band top, the study from r²SCAN's energies, in the same gap, has no level in the gap.", "At a charge of 0, it has 4 Se at 2.79 to 2.96 Å and 2 Pd at 3.21 to 3.26 Å, where Bi had 4 Se at 2.77 to 3.05 Å and 2 Pd at 3.27 to 3.37 Å.", "The remaining notes are on the crystal's structure and ground state.", "The ground state's band edges weren't searched for again with spin–orbit coupling, so its gap with that may be too wide."]}, "run_times": {"this_property": ["Our DFT code, HSE06 single point with band energies (24 atoms, 30 k-points, bands at 9 k-points): 12 min on 32 vCPUs (AMD EPYC).", "Our DFT code, r²SCAN single point with band energies (24 atoms, 54 k-points, bands at 4 k-points): 23 s on 16 vCPUs (AMD EPYC).", "Our DFT code, r²SCAN DFPT permittivity and Born charges with their ground state (24 atoms, 30 k-points): 36 min on 16 vCPUs (AMD EPYC).", "Our DFT code, r²SCAN DFPT Γ-point phonons with their ground state (24 atoms, 30 k-points): 6.2 h on 16 vCPUs (AMD EPYC).", "pydefect, finite-size charge corrections, 12 runs: 2 s each on 4 vCPUs (AMD EPYC), summing to 24 s.", "Its runs, timed or not, include those on the perfect crystal, and the semilocal search for the defect's structures."]}}